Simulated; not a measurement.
{"formula": "TaOF3", "space_group": "Cmcm", "property": "orbital make-up of the electronic states", "method": {"name": "r²SCAN+rVV10, with Löwdin's projections of the states", "program": "our DFT code", "known_error": "In our tests on 61 crystals, our DFT code and VASP agreed within 0.05 eV on a centre and 1 point on a share nine times in ten, but another choice of orbitals often changes a share by 10 to 60% of itself, and typically moves a centre by 0.1 eV, or by 0.3 for an early metal's d and 0.7 for a metal's p."}, "notes": ["Our DFT code projects the states on free atoms' orbitals, made orthogonal by Löwdin's method, and our own script averages over energy, so counts and shares are approximate.", "A shell's centre is the mean energy of the middle 80% of its filled states, over all its element's atoms, and its marks are the means around their 10% and 90% points. Its count includes its share of the bonds, so a formally empty shell has one too.", "What a shell has below the lowest energy that is counted, as in the 2s bands of N, O and F, is left out, so its count can be short.", "Energies are from the valence-band top, and states are counted down to −12 eV. A shell may have gaps between its marks, so its centre is a mean and needn't be a level. Weight in a distant band can pull a mark far out, and the centre too.", "The shares of the highest filled and the lowest empty state are means over any states that are degenerate with them. Those within 0.3 eV can differ, since a flatter band nearby can outweigh that state.", "The rest of the states lies in shells that aren't named, such as most elements' outer s, or in no orbital, as between the atoms. Most metals' empty p shells aren't projected on, so their neighbours' counts and shares take in part of that weight.", "These states are calculated without spin–orbit coupling, which would split Ta 5d.", "The remaining notes are on the crystal's structure and ground state.", "In a wide-gap oxide of Ti, V, Nb, Ta, Mo or W, the gap in r²SCAN+rVV10 is typically 0 to 15% below the measured edge of absorption, by our tests."], "values": {"filled_shells": {"Ta 5d": {"electrons_per_atom": 2.1, "centre_eV": -3.63, "lower_mark_eV": -5.4, "upper_mark_eV": -1.7}, "O 2p": {"electrons_per_atom": 4.8, "centre_eV": -1.99, "lower_mark_eV": -4.4, "upper_mark_eV": -0.5}, "F 2p": {"electrons_per_atom": 5.5, "centre_eV": -2.53, "lower_mark_eV": -4.6, "upper_mark_eV": -1.2}}, "shares_within_0.3_eV_of_the_valence_band_top_percent": {"O 2p": 90, "F 2p": 7, "Ta 5d": 2, "the rest": 1}, "shares_within_0.3_eV_of_the_conduction_band_bottom_percent": {"Ta 5d": 95, "F 2p": 2, "O 2p": 2, "the rest": 1}, "shares_of_the_highest_filled_state_percent": {"O 2p": 92, "F 2p": 8, "the rest": 1}, "shares_of_the_lowest_empty_state_percent": {"Ta 5d": 98, "F 2p": 1, "the rest": 1}}, "structure": {"cell": {"a": 8.191, "b": 5.57, "c": 5.6}, "sites": [["Ta", "4c", 0, 0.2239, 0.25], ["O", "4a", 0, 0, 0], ["F", "4b", 0, 0.5, 0], ["F", "8g", 0.2245, 0.2899, 0.25]], "relaxed_in": "r²SCAN+rVV10", "starting_structure": "a calculated one from the Open Quantum Materials Database"}, "ground_state": {"method": "r²SCAN+rVV10", "program": "our DFT code", "energy_above_hull_meV_per_atom": 0, "magnetic_order": "none"}, "run_times": {"this_property": ["Our DFT code, r²SCAN+rVV10 single point with density of states (10 atoms, 180 k-points, 1,440-point k-mesh for the density of states): 10 s on 16 vCPUs (AMD EPYC)."]}}